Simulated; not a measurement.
{"formula": "Sr2Au4GaAl3", "space_group": "P-4m2", "property": "orbital make-up of the electronic states", "method": {"name": "r²SCAN, with Löwdin's projections of the states", "program": "our DFT code", "known_error": "In our tests on 61 crystals, our DFT code and VASP agreed within 0.05 eV on a centre and 1 point on a share nine times in ten, but another choice of orbitals often changes a share by 10 to 60% of itself, and typically moves a centre by 0.1 eV, or by 0.3 for an early metal's d and 0.7 for a metal's p."}, "notes": ["Our DFT code projects the states on free atoms' orbitals, made orthogonal by Löwdin's method, and our own script averages over energy, so counts and shares are approximate.", "A shell's centre is the mean energy of the middle 80% of its filled states, over all its element's atoms, and its marks are the means around their 10% and 90% points. Its count includes its share of the bonds, so a formally empty shell has one too.", "Energies are from the Fermi level, and states are counted down to −12 eV, or −17 for Ga 4s, Ga 4p and Al 3p. A shell may have gaps between its marks, so its centre is a mean and needn't be a level. Weight in a distant band can pull a mark far out, and the centre too.", "Densities of states are of both spins, and are converged to about 5%, except beside narrow peaks and in dips. Those at the Fermi level are averaged over about 0.1 eV, so beside a steep edge they take in its tail.", "The rest of the states lies in shells that aren't named, such as most elements' outer s, or in no orbital, as between the atoms. Most metals' empty p shells aren't projected on, so their neighbours' counts and shares take in part of that weight.", "The empty d shell of Sr is projected on for the shares, and not for the counts.", "The d shell of Sr is wide enough to take in part of the neighbours' states, so its weight at the Fermi level can be too high.", "These states are calculated without spin–orbit coupling, which would split Au 5d."], "values": {"filled_shells": {"Au 5d": {"electrons_per_atom": 9.6, "centre_eV": -5.28, "lower_mark_eV": -6.3, "upper_mark_eV": -4.1}, "Ga 4s": {"electrons_per_atom": 1.4, "centre_eV": -6.29, "lower_mark_eV": -9.0, "upper_mark_eV": -1.8}, "Ga 4p": {"electrons_per_atom": 2.5, "centre_eV": -2.99, "lower_mark_eV": -6.8, "upper_mark_eV": -0.3}, "Al 3p": {"electrons_per_atom": 2.5, "centre_eV": -2.98, "lower_mark_eV": -6.7, "upper_mark_eV": -0.3}}, "states_at_the_fermi_level_per_eV_per_atom": 0.44, "mean_states_per_eV_per_atom_in_ranges_from_the_fermi_level": {"−1.5 to 0 eV": 0.42, "−0.3 to 0 eV": 0.47, "0 to 0.3 eV": 0.38, "0 to 1.5 eV": 0.36}, "shares_at_the_fermi_level_percent": {"Al 3p": 38, "Sr 4d": 26, "Ga 4p": 12, "Au 5d": 9, "Ga 4s": 1, "the rest": 15}, "states_at_the_fermi_level_per_eV_per_atom_of_its_element": {"Sr 4d": 0.57, "Au 5d": 0.095, "Ga 4s": 0.036, "Ga 4p": 0.53, "Al 3p": 0.56}}, "structure": {"cell": {"a": 4.492, "c": 10.533}, "sites": [["Sr", "2g", 0, 0.5, 0.2514], ["Au", "1a", 0, 0, 0], ["Au", "1b", 0.5, 0.5, 0], ["Au", "2g", 0, 0.5, 0.6314], ["Ga", "1c", 0.5, 0.5, 0.5], ["Al", "1d", 0, 0, 0.5], ["Al", "2g", 0, 0.5, 0.8762]], "relaxed_in": "r²SCAN", "starting_structure": "a calculated one from the Alexandria database"}, "ground_state": {"method": "r²SCAN", "program": "our DFT code", "energy_above_hull_meV_per_atom": 14, "magnetic_order": "none"}, "notes_on_the_results": {"notes": ["Within 1.5 eV of the Fermi level the density of states, per eV and atom and averaged over about 0.1 eV, is highest (0.54) at −0.40 eV. Within 1.5 eV of the Fermi level it is lowest (0.31) at +1.30 eV."]}, "run_times": {"this_property": ["Our DFT code, r²SCAN single point with density of states, 2 runs (10 atoms, 256 k-points, 1,575-point k-mesh for the density of states): 29 to 36 s each on 16 vCPUs (AMD EPYC).", "Of these, the runs added for the analysis of the shells (methods run: r²SCAN) used 7.7 vCPU-minutes.", "Of these, the runs added for the analysis of the Fermi level (methods run: r²SCAN) used 9.6 vCPU-minutes.", "A calculation may also rest on runs that weren't added for it."]}}